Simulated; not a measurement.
{"material": "amorphous Ga₄₅In₄₀Sn₁₅ oxide", "family": "amorphous oxide semiconductors", "design": {"base": "Ga", "second": "Sn", "second_percent": 15, "third": "In", "third_percent": 40, "fourth": null, "fourth_percent": 0}, "nominal_atomic_percent": {"Ga": 17.48, "In": 15.53, "O": 61.17, "Sn": 5.83}, "method": "One cell of this glass, which learned potentials quenched from the melt and DFT then relaxed. One cell's values scatter about the glass's. Springs kept the hot anions from pairing. So fast a quench leaves more disorder than a real glass has, and the composition may really crystallise or unmix. VASP then calculated the cells in r²SCAN+rVV10 at one k-point, without spin. A cell counts as relaxed if no force is over 0.15 eV/Å. A learned potential proposes how the ions follow a strain or a field, and directions in which it slides are pinned. That can leave one cell's modulus a fifth too high. The moduli are Voigt's averages, an upper bound. Neighbours are counted within 1.32 times the cation's usual distance to its three nearest anions, and their means are over the cations. The mean bond length averages each kind of bond's median. The formation energy is from the elements' crystals and molecules, whose runs had their own cutoff and k-meshes, with no correction. The electrons' responses are plain r²SCAN's. ε∞ is from our DFT code, by perturbation theory on a 3×3×3 mesh, with the cells as VASP had relaxed them. The ions' part of κ is VASP's, with Born charges from a finite field at one k-point. The spectrum is VASP's, of independent electrons on a 3×3×3 mesh, with the empty bands raised by HSE06's shift. Tauc's line is fitted where α is 30,000 to 200,000 per cm, and no gap is given where it ends well below the cells' lowest transitions. The index is at 633 nm, from our DFT code's ε∞, with that spectrum's dispersion.", "check_against_measurements": {"summary": "Against measurements on dense films and bulk glasses of oxides and oxynitrides, this method's mean error, and its root-mean-square error in a change, were: density 1% low and 5% (45 cases); Young's modulus 18% low and 21% (29 cases); index 1% high and 3% (34 cases); dielectric constant κ 3% low and 37% (76 cases); Tauc gap 13% low and 23% (31 cases, and 1 with no value). Over amorphous materials of all sorts, they were 1% high and 2% for 50 bond lengths, and 1% high and 13% for 53 coordination numbers. No formation energy or thermal conductivity was compared. Those cases had ε∞ from VASP's finite field at one k-point, so the index and κ with our DFT code's ε∞ haven't been compared with measurements.", "properties": {"density": {"bar": "met", "least_change_taken_as_resolved": "12%"}, "Young's modulus": {"bar": "missed, with an error in a change of 21% (23% among films), against a bar of 11% and 64% for predicting no change", "least_change_taken_as_resolved": "26%"}, "refractive index": {"bar": "missed, with an error in a change of 4.1% among films, against a bar of 3.5% and 19% for predicting no change", "least_change_taken_as_resolved": "7%"}, "dielectric constant κ": {"bar": "missed, with an error in a change of 37% (45% among films), against a bar of 15% and 90% for predicting no change", "least_change_taken_as_resolved": "57%"}, "mean bond length": {"bar": "missed, with an error in a change of 2.7% among films, against a bar of 2% and 22% for predicting no change", "least_change_taken_as_resolved": "4%"}, "mean coordination number": {"bar": "missed, with an error in a change of 13% (15% among films), against a bar of 10% and 69% for predicting no change", "least_change_taken_as_resolved": "17%"}}}, "atoms_in_the_cell": {"Ga": 18, "In": 16, "O": 63, "Sn": 6}, "density_g_per_cm3": 6.12, "youngs_modulus_gpa": 107.538, "mean_coordination": 5.15, "mean_bond_length_angstrom": 2.03, "formation_energy_ev_per_atom": -1.867, "static_dielectric_constant": 14.474, "refractive_index": 2.057, "bulk_modulus_gpa": 86.38, "shear_modulus_gpa": 41.6, "electronic_dielectric_constant": 4.049, "hse06_gap_between_levels_at_gamma_ev": 2.494, "failures": [], "structure_from_the_learned_potential": {"cubic_cell_side_angstrom": 10.938, "positions_angstrom": {"Ga": [[4.12, 6.618, 1.824], [9.921, 8.99, 2.384], [9.438, 2.35, 0.136], [6.813, 3.877, 1.139], [4.613, 10.225, 10.528], [1.194, 8.892, 5.356], [7.303, 1.717, 5.203], [8.197, 9.689, 4.47], [1.238, 3.594, 5.32], [3.285, 3.959, 3.348], [9.246, 10.623, 10.834], [2.394, 6.485, 5.014], [9.828, 3.122, 6.983], [8.183, 0.806, 8.126], [9.206, 6.865, 4.807], [10.87, 7.9, 10.482], [7.295, 4.68, 6.784], [4.646, 2.753, 10.691]], "In": [[6.641, 9.612, 7.112], [3.181, 1.114, 4.437], [4.846, 8.71, 4.015], [8.908, 5.523, 9.929], [1.829, 9.988, 9.616], [0.883, 0.816, 6.802], [1.729, 2.984, 9.109], [4.072, 8.069, 7.403], [7.02, 8.212, 1.364], [4.193, 0.951, 7.98], [5.871, 6.332, 9.555], [0.372, 5.84, 7.648], [3.868, 4.486, 6.916], [2.754, 6.225, 10.131], [1.518, 2.368, 1.241], [5.99, 5.529, 4.125]], "O": [[10.671, 3.098, 2.446], [1.899, 5.214, 6.301], [5.675, 4.492, 5.942], [1.754, 4.988, 3.687], [3.343, 8.104, 2.679], [7.899, 2.936, 6.534], [8.477, 3.867, 0.272], [7.421, 6.68, 0.016], [8.502, 1.121, 9.939], [3.031, 2.305, 2.661], [1.043, 7.451, 4.122], [6.343, 0.678, 7.778], [1.822, 0.862, 8.728], [4.029, 6.092, 8.35], [7.974, 5.512, 5.159], [1.0, 0.443, 1.984], [0.617, 8.481, 1.718], [2.945, 10.105, 0.441], [3.803, 3.01, 8.325], [9.792, 1.337, 7.423], [7.822, 0.036, 5.73], [2.896, 3.236, 10.919], [9.773, 4.511, 8.195], [1.606, 7.914, 9.652], [10.376, 7.107, 6.243], [5.779, 1.608, 4.183], [8.414, 9.847, 8.396], [5.953, 10.025, 0.805], [10.306, 4.002, 5.343], [2.352, 5.962, 1.267], [1.91, 10.108, 4.227], [7.312, 5.359, 8.433], [2.992, 0.527, 6.363], [5.974, 8.043, 8.274], [1.396, 5.046, 9.217], [2.247, 7.86, 6.453], [4.656, 1.061, 10.039], [9.982, 5.842, 3.324], [3.175, 3.278, 5.125], [3.882, 9.759, 8.836], [0.899, 2.941, 7.119], [5.93, 2.177, 1.261], [10.478, 6.395, 0.529], [9.345, 0.928, 1.368], [8.711, 8.053, 3.436], [4.603, 4.945, 2.614], [4.495, 7.09, 0.074], [0.834, 1.694, 4.723], [7.368, 4.416, 2.809], [4.103, 10.678, 3.02], [8.689, 2.081, 3.938], [10.711, 9.756, 10.121], [5.636, 4.308, 10.721], [4.973, 9.34, 5.923], [9.951, 7.264, 8.897], [0.134, 9.752, 6.622], [9.874, 10.27, 3.73], [5.845, 7.24, 2.766], [4.24, 6.667, 4.976], [6.754, 9.854, 3.275], [0.224, 2.527, 10.567], [8.832, 9.139, 0.908], [8.185, 8.405, 5.928]], "Sn": [[10.434, 1.188, 3.198], [9.201, 4.033, 3.619], [2.258, 9.765, 2.275], [5.863, 0.556, 2.426], [9.602, 8.612, 7.417], [0.718, 6.353, 2.317]]}}, "structure_relaxed_by_dft": {"cubic_cell_side_angstrom": 10.93, "positions_angstrom": {"Ga": [[4.123, 6.624, 1.827], [9.918, 8.995, 2.375], [9.423, 2.349, 0.154], [6.787, 3.892, 1.143], [4.605, 10.192, 10.522], [1.173, 8.885, 5.346], [7.284, 1.716, 5.211], [8.2, 9.684, 4.472], [1.238, 3.605, 5.304], [3.297, 3.947, 3.334], [9.222, 10.613, 10.803], [2.393, 6.484, 5.0], [9.831, 3.126, 6.986], [8.164, 0.834, 8.112], [9.207, 6.862, 4.811], [10.866, 7.895, 10.492], [7.291, 4.675, 6.793], [4.632, 2.766, 10.631]], "In": [[6.64, 9.604, 7.113], [3.184, 1.107, 4.425], [4.846, 8.723, 4.01], [8.91, 5.517, 9.933], [1.822, 9.971, 9.583], [0.889, 0.824, 6.795], [1.72, 2.984, 9.109], [4.07, 8.048, 7.393], [7.02, 8.195, 1.361], [4.181, 0.939, 7.977], [5.865, 6.33, 9.557], [0.385, 5.857, 7.649], [3.863, 4.471, 6.915], [2.758, 6.211, 10.13], [1.52, 2.369, 1.242], [5.99, 5.533, 4.133]], "O": [[10.654, 3.099, 2.429], [1.901, 5.213, 6.293], [5.672, 4.471, 5.939], [1.747, 4.966, 3.67], [3.33, 8.094, 2.701], [7.894, 2.919, 6.556], [8.465, 3.876, 0.291], [7.419, 6.651, 0.036], [8.478, 1.144, 9.932], [3.048, 2.288, 2.643], [1.027, 7.44, 4.101], [6.321, 0.693, 7.743], [1.833, 0.868, 8.722], [4.024, 6.081, 8.345], [7.962, 5.52, 5.173], [0.997, 0.44, 1.977], [0.619, 8.466, 1.695], [2.927, 10.067, 0.428], [3.828, 3.01, 8.354], [9.799, 1.331, 7.418], [7.828, 0.038, 5.742], [2.883, 3.262, 10.916], [9.773, 4.525, 8.189], [1.601, 7.889, 9.625], [10.395, 7.13, 6.239], [5.757, 1.604, 4.18], [8.409, 9.857, 8.411], [5.961, 10.003, 0.801], [10.29, 4.011, 5.339], [2.355, 5.969, 1.267], [1.917, 10.102, 4.22], [7.303, 5.343, 8.45], [2.984, 0.539, 6.353], [5.976, 8.031, 8.27], [1.398, 5.04, 9.207], [2.246, 7.859, 6.438], [4.645, 1.045, 10.038], [9.963, 5.834, 3.314], [3.182, 3.27, 5.116], [3.875, 9.74, 8.816], [0.909, 2.945, 7.111], [5.924, 2.183, 1.246], [10.479, 6.359, 0.525], [9.317, 0.908, 1.382], [8.707, 8.051, 3.43], [4.616, 4.943, 2.607], [4.498, 7.121, 0.077], [0.836, 1.703, 4.708], [7.352, 4.405, 2.829], [4.105, 10.669, 2.994], [8.688, 2.073, 3.95], [10.706, 9.755, 10.098], [5.611, 4.337, 10.713], [4.973, 9.329, 5.922], [9.93, 7.265, 8.903], [0.141, 9.756, 6.64], [9.894, 10.256, 3.75], [5.85, 7.245, 2.783], [4.245, 6.652, 4.985], [6.764, 9.871, 3.271], [0.22, 2.506, 10.56], [8.831, 9.112, 0.887], [8.187, 8.397, 5.94]], "Sn": [[10.426, 1.184, 3.196], [9.19, 4.025, 3.612], [2.254, 9.754, 2.265], [5.864, 0.564, 2.411], [9.601, 8.621, 7.433], [0.71, 6.336, 2.31]]}}, "run_times": ["r²SCAN response to a field in our DFT code, 4 runs (103 atoms): 28 to 32 s each on one H100."]}